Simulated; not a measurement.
{"molecule": "NF", "what": "The cross section and rate for the ionisation of nitrogen monofluoride by electrons, with its polarisability, in the gas", "formula": "FN", "about": "Each species is calculated as one molecule in vacuum, in its lowest form found. Molecules are chosen to fill series, and some have never been made.", "series": ["The ions of MF, in the gas", "The ions of NX, in the gas", "The ions of NOₙF, in the gas", "The ions of NHₙF, in the gas", "The ions of NFₙ, in the gas", "The ions of NFClₙ, in the gas", "The ions of NFBrₙ, in the gas"], "method": {"structure": "The lowest form found of the neutral, a triplet, from starts that the learned potential OrbMol-v2 proposed. It was relaxed in ωB97X-D3(BJ), in PySCF.", "cross_section": "The binary-encounter-Bethe (BEB) model of Kim and Rudd (Phys. Rev. A 50, 3954), a formula with no fitted constant, on the binding and kinetic energies of Hartree–Fock orbitals from PySCF 2.15.1. Those are in def2-TZVP. The level with the largest share (99%) of the orbital that ωB97X-D3(BJ)'s ion lacks is moved to ωB97M-V's vertical ionisation energy, as is any that lies above that, and the others keep Hartree–Fock's energies, which are often too deep. The rates depend strongly on those levels, so they're rougher than the peak. It's the total over all the ions that a collision gives, but leaves out excitation followed by autoionisation. Orbitals of like energies are listed together.", "on_G₀W₀'s_levels": "The same sum, on ωB97X-D3(BJ)'s orbitals in that basis, with their binding energies from PySCF's G₀W₀ (density-fitted, by analytic continuation), and with no level moved. Each estimates a band of the photoelectron spectrum, without spin–orbit coupling, though beyond about 20 eV a real band often breaks up into satellites. Levels that DFT puts deeper than 40 eV only keep DFT's energies, and are marked so. A level's make-up is Löwdin's, in the free atoms' orbitals. Each spin has levels of its own, which only roughly stand for the ion's multiplets.", "dipole_and_polarisability": "ωB97M-V without its VV10 term, in PySCF, with all electrons in x2c-TZVPPall and diffuse functions. The polarisability is the electronic part alone, from the dipole in small static fields."}, "checks_against_measurements": ["On 13 measured peak cross sections of main-group molecules (etchants, CO2 and halides of Si, Ga, Ge and Sn), BEB on Hartree–Fock's levels is off by a mean of 1.54 Å² (20.6%), and it misses the limits that were set beforehand (20% in values, 50% in their differences, and 85% of those with the right sign). Its mean signed error is -9.8%, and its largest is 3.71 Å². Its differences between related molecules are 38% off, and 10 of the 11 that are clearly not zero have the right sign. On those 13, BEB on G₀W₀'s levels is off by 22.7%, and misses the limits too. On 7 more (alcohols, oxides of nitrogen and C2H2), which are too few to judge, the two are off by 12.5% and 20.6%, or 16.1% and 19.5% with a rough value for SiMe4.", "The rates, and the cross sections away from the peak, aren't checked.", "On 240 measured photoelectron bands up to 20 eV, of 50 small closed-shell molecules with no metal (matched in order), G₀W₀ is off by a mean of 0.24 eV (1.6%) and at most 1.0 eV, which passes the limit of 3% that was set beforehand. On 58 measured first bands of closed shells, many with heavy atoms, G₀W₀ is off by a mean of 0.15 eV (1.3%) and at most 0.5 eV, which passes the limit of 3% that was set beforehand. Radicals' aren't checked.", "On 16 measured polarisabilities (of hydrides, halides, three metallocenes and OsO4), ωB97M-V is off by a mean of 0.31 Å³ (3.6%), which passes the limit of 6% that was set beforehand, as do its trends. It had no case like this one, so this counts as unchecked."], "vertical_ionisation_energy_eV": {"ωB97M-V": 12.67, "PBE0-D3(BJ)": 12.89, "r²SCAN-D4": 12.84, "B2GP-PLYP-D3(BJ)": 12.74, "CCSD(T)": 12.57}, "Hartree–Fock_orbitals_[binding_eV,kinetic_eV,electrons]": [[14.7, 72.6, 2, "moved to the ionisation energy"], [17.1, 64.4, 1], [19.1, 81.4, 2], [19.3, 73.2, 1], [21.8, 75.1, 2], [25.7, 78.7, 1], [31.0, 81.7, 1], [45.7, 99.6, 1], [46.9, 97.7, 1], [427.3, 602.4, 2], [717.6, 1013.4, 2]], "BEB_cross_section_Å²": {"15 eV": 0.104, "20 eV": 0.371, "30 eV": 1.12, "50 eV": 2.01, "70 eV": 2.4, "100 eV": 2.58, "200 eV": 2.36, "500 eV": 1.56, "1000 eV": 0.99}, "its_peak": {"eV": 112, "Å²": 2.59}, "BEB_rate_coefficient_for_Maxwellian_electrons_m³_per_s": {"kT = 2 eV": {"value": 1.3e-17, "with_the_methods'_highest_and_lowest_ionisation_energies": [1.2e-17, 1.4e-17]}, "kT = 3 eV": {"value": 1.6e-16, "with_the_methods'_highest_and_lowest_ionisation_energies": [1.5e-16, 1.7e-16]}, "kT = 5 eV": {"value": 1.5e-15, "with_the_methods'_highest_and_lowest_ionisation_energies": [1.4e-15, 1.5e-15]}, "kT = 10 eV": {"value": 1.1e-14, "with_the_methods'_highest_and_lowest_ionisation_energies": [1.1e-14, 1.1e-14]}}, "on_G₀W₀'s_levels": {"G₀W₀_levels_[binding_eV,kinetic_eV,electrons,make-up]": [[12.7, 70.9, 2, "75% N 2p, 24% F 2p"], [16.7, 68.7, 1, "40% N 2s, 30% N 2p"], [17.8, 80.2, 2, "88% F 2p"], [18.6, 74.2, 1, "40% F 2p, 30% N 2p"], [19.3, 76.9, 2, "76% F 2p, 23% N 2p"], [24.3, 82.7, 1, "45% F 2p, 40% N 2s"], [26.3, 84.3, 1, "54% N 2s, 29% F 2p"], [40.4, 99.2, 1, "76% F 2s"], [41.9, 98.6, 1, "74% F 2s"], [395.7, 601.6, 2, "100% N 1s", "DFT's"], [676.3, 1012.9, 2, "100% F 1s", "DFT's"]], "BEB_cross_section_Å²": {"15 eV": 0.104, "20 eV": 0.425, "30 eV": 1.28, "50 eV": 2.24, "70 eV": 2.64, "100 eV": 2.82, "200 eV": 2.56, "500 eV": 1.67, "1000 eV": 1.06}, "its_peak": {"eV": 108, "Å²": 2.82}, "BEB_rate_coefficient_for_Maxwellian_electrons_m³_per_s": {"kT = 2 eV": 1.4e-17, "kT = 3 eV": 1.7e-16, "kT = 5 eV": 1.7e-15, "kT = 10 eV": 1.2e-14}, "agreement": "Its first level, at 12.71 eV, is within 1% of ωB97M-V's vertical ionisation energy. Its peak is 9% above that on Hartree–Fock's levels, and its rate at kT = 3 eV is 9% above theirs."}, "in_ωB97M-V": {"dipole_moment_D": 0.17, "mean_polarisability_Å³": 1.63}, "atoms_in_ωB97X-D3(BJ)_Å": "N 0.000 0.000 0.000; F -0.301 0.652 1.094", "run_times": ["ωB97X-D3(BJ) relaxations of a neutral species, with its vibrations, and its single points in four functionals and with spin–orbit coupling, and its ions at that structure, its Hartree–Fock orbitals and its dipole in small fields, in PySCF (2 atoms): 40 s on 4 vCPUs (AMD EPYC).", "ωB97X-D3(BJ) single points of a neutral and its cation, with the neutral's Hartree–Fock orbitals and G0W0 levels, in PySCF (2 atoms): 6 s on 4 vCPUs (AMD EPYC)."]}